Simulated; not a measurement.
{"formula": "YAg2In", "space_group": "Fm-3m", "property": "surface energy and work function", "of": {"face": "(1 1 1)", "terminations": ["Ag, with In at 1.00 Å beneath it as cut", "Y, with Ag at 1.00 Å beneath it as cut"]}, "method": {"name": "r²SCAN on a slab", "program": "dft", "known_error": "In our r²SCAN tests, work functions were 0.2 eV too low on average and up to 0.7 (37 faces of 16 crystals), and five elements' mean surface energies within 21% of measurement; compounds' are untested."}, "notes": ["The surface stress is rough: in our test on one face of a metal, it went from 0.8 to 1.9 N/m with the mesh and the thickness.", "The cut breaks 19.1 Y–Ag (3.01 Å), 14.3 Ag–Ag (3.48 Å), 14.3 Y–In (3.48 Å) and 9.6 Ag–In (3.01 Å) bonds per nm², for the two new faces together.", "The slab's two sides differ, so its energy and stress are their means, and any pair of numbers is in the order of the terminations.", "The slab is bare and stoichiometric. A learned potential (PET-OMat) chose its cut and starting positions, from which r²SCAN relaxed it, with its middle held. A reconstruction may have been missed, and no other thickness was tried."], "caution": "Some of these results are doubtful; see the notes after them.", "structure": {"cell": {"a": 6.952}, "sites": [["Y", "4a", 0, 0, 0], ["Ag", "8c", 0.25, 0.25, 0.25], ["In", "4b", 0.5, 0.5, 0.5]], "relaxed_in": "r²SCAN", "starting_structure": "a measured one from the Crystallography Open Database", "slab": {"atoms": 16, "thickness_A": 16.1, "surface_cell": {"a": 4.92, "b": 4.92, "gamma": 120.0}}}, "values": {"mean_surface_energy_J_per_m2": 1.16, "work_function_eV": [3.9, 2.75], "mean_tensile_surface_stress_averaged_over_directions_N_per_m": 2.0, "outer_atoms_move_out_from_slab_middle_A": [{"Ag": -0.14}, {"Y": -0.15}]}, "ground_state": {"method": "r²SCAN", "program": "dft", "energy_above_hull_meV_per_atom": 0, "magnetic_order": "none"}, "notes_on_the_results": {"notes": ["Relaxing moves Ag atoms by up to 1.1 Å, so the values are of a face that has rearranged, and may no longer end as it was cut.", "Another cut of this face gives 1.21 J/m², as the mean of its two sides.", "Another cut of this face gives 1.27 J/m²."]}, "run_times": {"this_property": ["The learned potential PET-OMat, first guess at the structure, which DFT may not use (4 atoms): 11 s on 4 vCPUs (AMD EPYC).", "The learned potential PET-OMat, screening and relaxations of candidate slabs, 3 runs (at most 112 atoms): from 51 s (1 face) to 74 s (8 faces) on 16 vCPUs, summing to 2.9 min.", "r²SCAN relaxation in a fixed cell, 6 runs (cell with vacuum): from 17 s (16 atoms, 64 k-points, 4 steps) to 93 s (32 atoms, 40 k-points, 6 steps) on 16 vCPUs (AMD EPYC), summing to 4.6 min.", "r²SCAN single point, 8 runs: from 17 s (16 atoms, 121 k-points, cell with vacuum) to 82 s (32 atoms, 77 k-points, cell with vacuum) on 16 vCPUs (AMD EPYC), summing to 5.2 min.", "r²SCAN single point, 3 runs (4 atoms): from 16 s (2,299 k-points) to 27 s (2,376 k-points) on 4 vCPUs (AMD EPYC), summing to 69 s.", "Together these used 3.5 vCPU-hours.", "These runs were for 6 cuts of its faces together."]}}